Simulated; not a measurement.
{"formula": "Cu8O7", "space_group": "Cm", "property": "surface energy and work function", "of": {"face": "(1 0 0)", "terminations": ["O, with 4 Cu at 0.70 Å beneath it as cut", "2 O, with 3 Cu at 0.66 Å beneath it as cut"]}, "method": {"name": "r²SCAN on a slab", "program": "dft", "known_error": "In our r²SCAN tests on four faces of Fe and Ni, work functions were 0.25 to 1.0 eV too low, and Fe's mean surface energy matched measurement; other magnets' are untested."}, "notes": ["The slab was started in the crystal's magnetic order, and no other was tried at the face.", "The surface stress is rough: in our test on one face of a metal, it went from 0.8 to 1.9 N/m with the mesh and the thickness.", "The moments are sizes, for each element's outermost atoms, however deep those lie. Each is within a sphere whose radius is about 0.4 of its atom's shortest bond, so a change in that bond at the face changes the value by that alone.", "The cut breaks 9.1 Cu–Cu (2.76 to 2.88 Å) and 9.1 Cu–O (1.84 to 1.95 Å) bonds per nm², for the two new faces together.", "The slab's two sides differ, so its energy and stress are their means, and any pair of numbers is in the order of the terminations.", "The slab is bare and stoichiometric. A learned potential (PET-OMat) chose its cut and starting positions, from which r²SCAN relaxed it, with its middle held. A reconstruction may have been missed, and no other thickness was tried.", "The remaining notes are on the crystal's structure and ground state.", "r²SCAN binds monovalent Cu in oxides too weakly against divalent Cu and the metal, by about 0.1 eV for each Cu atom in our test against measurement. So it makes Cu₂O unstable against CuO and Cu, though the real one is stable.", "Without a U, r²SCAN can turn an insulating oxide or halide with moments into a metal.", "r²SCAN can give a metal moments that are too large, or that the real one lacks, and can choose the wrong order."], "caution": "Some of these results are doubtful; see the notes after them.", "values": {"mean_surface_energy_J_per_m2": 0.89, "work_function_eV": [5.14, 5.42], "mean_tensile_surface_stress_averaged_over_directions_N_per_m": 1.0, "outer_atoms_move_out_from_slab_middle_A": [{"O": -0.02}, {"O": -0.11}], "moment_within_spheres_of_topmost_atoms_μB": [{"Cu": 0.25, "O": 0.16}, {"Cu": 0.45, "O": 0.15}], "their_moment_within_spheres_in_the_crystal_μB": [{"Cu": 0.29, "O": 0.04}, {"Cu": 0.48, "O": 0.12}]}, "structure": {"cell": {"a": 11.775, "b": 5.762, "c": 5.724, "beta": 120.57}, "sites": [["Cu", "2a", 0, 0, 0], ["Cu", "2a", 0.2394, 0, 0.4792], ["Cu", "2a", 0.4833, 0, 0.0041], ["Cu", "2a", 0.7452, 0, 0.5123], ["Cu", "4b", 0.2365, 0.2459, 0.0183], ["Cu", "4b", 0.4941, 0.25, 0.5019], ["O", "2a", 0.0627, 0, 0.369], ["O", "2a", 0.2993, 0, 0.9114], ["O", "2a", 0.4199, 0, 0.6184], ["O", "2a", 0.5601, 0, 0.3906], ["O", "2a", 0.6704, 0, 0.1207], ["O", "2a", 0.8089, 0, 0.8906], ["O", "2a", 0.932, 0, 0.6249]], "relaxed_in": "r²SCAN", "starting_structure": "a calculated one from the Materials Project", "slab": {"atoms": 90, "thickness_A": 15.2, "surface_cell": {"a": 8.12, "b": 8.12, "gamma": 90.4}}}, "ground_state": {"method": "r²SCAN", "program": "dft", "energy_above_hull_meV_per_atom": 76, "magnetic_order": "ferrimagnetic", "kind_of_order_is_decided_in_this_method": false}, "notes_on_the_results": {"notes": ["Relaxing doubles the face's cell.", "It moves O atoms by up to 1.3 Å, so the values are of a face that has rearranged, and may no longer end as it was cut.", "Another cut of this face gives 0.84 J/m², as the mean of its two sides.", "The remaining notes are on the crystal's structure and ground state.", "The magnetic order is undecided, since the lowest states are too close to rank with confidence."]}, "run_times": {"this_property": ["The learned potential PET-OMat, first guess at the structure, which DFT may not use (15 atoms): 14 s on 4 vCPUs (AMD EPYC).", "The learned potential PET-OMat, screening and relaxations of candidate slabs, 5 runs: from 1.8 min (at most 108 atoms, 2 faces) to 10 min (at most 96 atoms, 13 faces) on 16 vCPUs, summing to 25 min.", "r²SCAN relaxation in a fixed cell, 5 runs (spin-polarised, cell with vacuum): from 2.3 min (45 atoms, 49 k-points, 5 steps) to 13 min (90 atoms, 25 k-points, 8 steps) on 16 vCPUs, summing to 27 min.", "r²SCAN single point, 9 runs (spin-polarised): from 2.9 min (45 atoms, 100 k-points, cell with vacuum) to 11 min (90 atoms, 49 k-points, cell with vacuum) on 16 vCPUs (AMD EPYC), summing to 39 min.", "Together these used 24 vCPU-hours.", "These runs were for 5 cuts of its faces together."]}}